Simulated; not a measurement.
{"formula": "Tl3ScSb2Te6", "space_group": "C2/m", "property": "electric field gradients and quadrupole couplings", "method": {"name": "r²SCAN+rVV10", "program": "dft", "known_error": "In our tests on 74 crystals, 83 quadrupole couplings of various elements lay typically 10% from the measured ones, and within 25% four times in five, though small ones can be far off."}, "notes": ["The gradients are for atoms at rest. Vzz is the tensor's principal value of largest size. A coupling is the size of eQVzz/h, for the isotope's tabulated quadrupole moment Q (Stone, IAEA, INDC(NDS)-0833, 2021). A site's number counts its element's sites in the structure's order.", "Spin–orbit coupling is left out, which can move the gradients at and beside Tl, Sb and Te. In our tests it moved some heavy elements' by next to nothing, and Bi's in Bi₂Se₃ by over half.", "We haven't compared a gradient at Tl1 and Tl2 with measurement, so the known error doesn't cover it.", "The remaining notes are on the crystal's structure and ground state.", "Without spin–orbit coupling, a narrow gap in r²SCAN+rVV10 of a compound of Sb, Te, Hg or Tl can be too wide as well as too narrow.", "With spin–orbit coupling a gap in r²SCAN+rVV10 is usually too narrow, so it needn't be nearer the real one than the gap without."], "caution": "Some of these results are doubtful; see the notes after them.", "values": {"sites": {"Tl1": {"Vzz_1e21_V_per_m2": -5.78, "asymmetry": 0.96}, "Tl2": {"Vzz_1e21_V_per_m2": -5.27, "asymmetry": 0.35}, "Sc": {"Vzz_1e21_V_per_m2": 0.38, "asymmetry": 0.15, "isotope": "45Sc", "quadrupole_coupling_size_MHz": 2.03, "highest_NQR_line_MHz": 0.434}, "Sb": {"Vzz_1e21_V_per_m2": -1.96, "asymmetry": 0.05, "Vzz_axis": "at 57° to its shortest bond (to Te)", "isotope": "121Sb", "quadrupole_coupling_size_MHz": 25.7, "highest_NQR_line_MHz": 7.71}, "Te1": {"Vzz_1e21_V_per_m2": -22.8, "asymmetry": 0.01}, "Te2": {"Vzz_1e21_V_per_m2": -21.9, "asymmetry": 0.03}}}, "structure": {"cell": {"a": 7.576, "b": 13.128, "c": 8.287, "beta": 107.74}, "sites": [["Tl", "2a", 0, 0, 0], ["Tl", "4g", 0, 0.3311, 0], ["Sc", "2d", 0, 0.5, 0.5], ["Sb", "4h", 0, 0.166, 0.5], ["Te", "4i", 0.2484, 0, 0.7121], ["Te", "8j", 0.2319, 0.3388, 0.712]], "relaxed_in": "r²SCAN+rVV10", "starting_structure": "a calculated one from the Alexandria database"}, "ground_state": {"method": "r²SCAN+rVV10", "program": "dft", "energy_above_hull_meV_per_atom": 0, "magnetic_order": "none"}, "notes_on_the_results": {"notes": ["By Löwdin's projections, Sb's p orbital along the axis of Vzz holds 0.90 electrons, and the two across it 0.88 each on average. These counts move charge from anions to cations, so they compare only between sites with like neighbours, and to about 0.03 electron. In our tests an imbalance of under 0.2 electron followed the gradient poorly.", "Where the asymmetry is near 1, Vzz's sign and axis say little."]}, "run_times": {"this_property": ["r²SCAN+rVV10 single point with electric field gradients (12 atoms, 100 k-points): 39 s on 16 vCPUs (Intel Xeon).", "r²SCAN+rVV10 single point (12 atoms, 100 k-points): 7 s on 16 vCPUs (AMD EPYC).", "Together these used 12 vCPU-minutes."]}}